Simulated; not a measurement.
{"formula": "LaCuMgS3", "space_group": "P2_1/m", "property": "effective masses", "method": {"name": "r²SCAN without spin–orbit coupling or phonons, as the bare bands' conductivity masses, averaged over each edge's carriers at 300 K", "program": "The DFT code and BoltzTraP2 26.3.1", "known_error": "In our tests against HSE06 with spin–orbit coupling, r²SCAN's mean masses were 8% off for the electrons of 12 semiconductors and 13% off for the holes of nine, which were mostly too light."}, "notes": ["A carrier's mass is the harmonic mean over directions.", "The distance to the next band is the least at one k-point, among the states within 0.1 eV of the edge.", "Values are capped at 50 mₑ. A heavier mass is only rough, and the interpolation's noise can make it far too light.", "Coordinates of k are in the reciprocal axes of the conventional cell.", "The remaining notes are on the crystal's structure and ground state.", "r²SCAN puts Cu's and Ag's filled d levels too high, so such a compound's gap is typically 0.6 to 1.1 eV too narrow, and can close."], "structure": {"cell": {"a": 7.75, "b": 3.856, "c": 8.383, "beta": 103.92}, "sites": [["La", "2e", 0.1933, 0.25, 0.2411], ["Cu", "2e", 0.0847, 0.25, 0.585], ["Mg", "2e", 0.662, 0.25, 0.1538], ["S", "2e", 0.1021, 0.25, 0.8639], ["S", "2e", 0.5645, 0.25, 0.8417], ["S", "2e", 0.7679, 0.25, 0.4789]], "relaxed_in": "r²SCAN", "starting_structure": "a calculated one from the Alexandria database"}, "values": {"electron_mass_mₑ": 0.59, "electron_masses_by_direction_mₑ": {"at 5° from a": 0.4, "along b": 0.52, "at 5° from the normal to the ab plane": 1.4}, "electron_density_of_states_mass_mₑ": 0.66, "effective_density_of_conduction_states_at_300_K_per_cm3": 1.3e+19, "conduction_bottom_at": "zone-boundary point k = (0, 0, 0.5)", "distance_to_the_next_conduction_band_eV": 0.36, "hole_mass_mₑ": 1.7, "hole_masses_by_direction_mₑ": {"along b": 0.61, "at 2° from a": 5.8, "at 2° from the normal to the ab plane": "over 50"}, "hole_density_of_states_mass_mₑ": 3.6, "effective_density_of_valence_states_at_300_K_per_cm3": 1.7e+20, "valence_top_at": "Γ", "distance_to_the_next_valence_band_eV": 0.08}, "ground_state": {"method": "r²SCAN", "program": "dft", "energy_above_hull_meV_per_atom": 38, "magnetic_order": "none"}, "notes_on_the_results": {"notes": ["Holes, whose edge lies at Γ: 0.61 mₑ along b, 5.77 at 2° from a and 120 at 2° from the normal to the ab plane, with a harmonic mean of 1.65. Their density-of-states mass, with all bands and valleys, is 3.65 mₑ. At the edge's own wavevector, the next band lies 0.16 eV lower. Among the states within 0.1 eV of the edge, that vertical distance falls to about 0.08 eV."]}, "run_times": {"this_property": ["r²SCAN single point with band energies, 2 runs (12 atoms, 36 k-points): 15 s (bands at 47 k-points) and 18 s (bands at 64 k-points) on 4 vCPUs (AMD EPYC).", "r²SCAN single point with band energies, 4 runs (12 atoms, 36 k-points): from 11 s (bands at 180 k-points) to 19 s (bands at 255 k-points) on 16 vCPUs (AMD EPYC), summing to 59 s.", "BoltzTraP2, band interpolation and Boltzmann transport (12 atoms, 4 bands, 518 irreducible k-points): 43 s on 4 vCPUs (AMD EPYC).", "Together these used 21 vCPU-minutes."]}}